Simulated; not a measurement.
{"title": "Electromigration: the electrons' wind on Si as it jumps into a vacancy of PdSi", "method": "Plane-wave PAW DFT, at 570 eV with a Fermi–Dirac smearing of 0.1 eV and no spin–orbit coupling, in a cell of 128 sites at the cold lattice. r²SCAN relaxed this named jump's ends, from shaken starts, and its path, by a nudged elastic band of five images that also tried three routes to the side, and searched its start and top for lower electronic states. Other routes through the crystal weren't searched here. On a spline through that band, and with no further relaxation, 13 images gave self-consistent Hamiltonians on 4×4×4 k-points, which the program projected on s, p and d orbitals on 2×2×2. The highest energy is that of a parabola through the top three. The wind is from our own script, and not from that program. It sets each Hamiltonian into the infinite crystal, solves for the scattered waves at the Fermi level (broadened by 0.06 eV) to all orders, fills them as a current would with one relaxation time for all, and sums their work on the atom and its yielding neighbours. Between images it interpolates the Hamiltonians by a cubic, and takes more points of that wherever the force peaks. PBEsol, RPBE and LAK take the same path, scaled to each one's own volume of the crystal, and start from the same spin state. This is a jump in the bulk, whereas atoms in a thin line mostly move along its boundaries and faces. LAK's energies aren't given.", "our tests": "From cells of 64 sites to ones of 108 or 125, r²SCAN's K changed by 1 to 11% for the own atoms of Al, Cu and Mo, by 9 µΩ·cm (over half of a value near zero) for Rh's, and by 40% for Ni in NiAl. From about 100 sites to twice as many, it changed by 7% for that jump and by 4% for one of Al in CuAl2. Twice as many images changed it by 2% or less for Mn in Cu and Nb in Al3Nb, by 3 and 12 µΩ·cm (17% and nearly all, of values near zero) for Ir in IrAl and Rh in RhSi, and by 6 to 48% for Co in Cu, Rh, Ir, W and Co2Si, whose electronic state seems to switch on the way. A band of 11 images changed it by at most 5% in five crooked jumps, and twice the broadening raised Mo's by 11%. On unrelaxed jumps in PBEsol, a rough second route through the program's own linear response gave the force at the top within about 15% in Cu and Al and 35% in Mo. The single relaxation time is untested, and matters most where electrons and holes nearly cancel.", "lab check": "This method missed its lab check. Against 14 firmly measured effective charges times resistivities, nearly all in noble or simple metals, the main method had the wrong sign in 1 (sodium, whose cold cell distorted), and erred by a factor of 1.7 on average, with a wrong sign counted as tenfold. Against 14 less certain ones it had the wrong sign in 4, and the factor was 3.3. In transition metals its sign was wrong in 3 of 4. Most measurements include the direct force, and laboratories differ severalfold. We found none for Ru, Mo, Rh, Ir, W or a compound.", "host": {"formula": "PdSi", "structure": "MnP type", "space group": "Pnma (62)", "a, b and c in r²SCAN, Å": [5.583, 3.447, 6.136]}, "jump": {"sites": "from the Si site to another", "length, Å": 3.54, "in units of a, b and c": [-0.5, 0.0, 0.36], "its path, in r²SCAN": "With its copies this jump leads only along chains. By itself it then carries matter only that way, so K along the jump needn't be that of the drift. The path bends 0.6 Å off the straight line."}, "result": {"about": "K is the current's work over the whole jump, divided by the jump's length, the charge e and the current density. It's negative where the atom is pushed along the electrons' flow, towards the anode, and K over the metal's resistivity is the wind's part of this jump's effective charge Z*. The field's direct force isn't in it. An element's measured Z* combines all the jumps that carry it through the crystal, and a solute's also has the flow of vacancies around it.", "the wind's coefficient K, in µΩ·cm, for a current along the jump": {"r²SCAN": -105, "PBEsol": -92, "RPBE": -106, "LAK": -125}, "K with the Fermi level 0.05 eV lower and higher, in r²SCAN": [-104, -106], "direction": "As calculated, with the current along the jump, the wind pushes it along the electrons' flow in each method, and their range is 31% of their mean. K's real sign may be the opposite, since this method often had the wrong sign against the few, uncertain measurements in transition metals.", "K for other currents, over the jump's length in their direction, in r²SCAN": {"along a": -115, "along c": -89}, "the size of its mean force at 10 MA/cm², in r²SCAN, eV/µm": 0.1, "the highest energy over the start, with no current, eV": {"r²SCAN": 1.52, "PBEsol": 1.63, "RPBE": 1.38}, "rates": {"about": "The common logarithm of (kT/h) exp(−E/kT), per second, for this jump once the vacancy is there, with the highest energy as E. The prefactor is assumed, so it may be a power of ten or two off. In our tests, larger cells changed such barriers by up to 7%, or by up to about 2.5 powers of ten at 105 °C.", "105 °C": {"r²SCAN": -7.4, "PBEsol": -8.8, "RPBE": -5.5}, "400 °C": {"r²SCAN": 1.8, "PBEsol": 0.9, "RPBE": 2.8}}}, "along the path, in r²SCAN": {"the atom's progress along the jump at each image, Å": [0.07, 0.31, 0.56, 0.84, 1.14, 1.47, 1.8, 2.11, 2.4, 2.71, 3.02, 3.28, 3.51], "energy at each image, eV": [0.0, 0.17, 0.57, 1.07, 1.43, 1.52, 1.44, 1.28, 1.04, 0.71, 0.38, 0.11, 0.0], "K in each stretch between images, µΩ·cm": [-74, -86, -137, -196, -179, -121, -106, -130, -105, -59, -27, -37], "its nearest atoms in r²SCAN, Å": {"at the start": ["1 Pd at 2.43", "1 Pd at 2.44", "1 Pd at 2.48", "1 Pd at 2.56", "1 Pd at 2.61", "1 Pd at 2.62", "2 Si at 2.73"], "at the top": ["2 Pd at 2.30", "2 Si at 2.40", "1 Pd at 2.74"]}, "the whole defect's resistivity, µΩ·cm per at.%": {"by our script, with Ziman's formula, along the jump": {"at the start": 15.6, "at the middle image": 18.8}, "at the start, as a mean over directions": {"by that formula": 16.2, "by the program's own solver, in r²SCAN": 16.4}}}, "series": ["The electrons' wind on the host atoms in conductors for wiring"], "structures, in r²SCAN": {"crystal": {"primitive vectors, Å": [[0.0, -3.4474, 0.0], [-5.5831, 0.0, 0.0], [0.0, 0.0, -6.136]], "atoms, Å": ["Si -4.6011 -2.5855 -2.626", "Si -0.982 -0.8618 -3.51", "Si -1.8096 -2.5855 -0.442", "Si -3.7735 -0.8618 -5.6939", "Pd -5.5667 -2.5855 -4.9632", "Pd -0.0164 -0.8618 -1.1728", "Pd -2.7752 -2.5855 -4.2407", "Pd -2.8079 -0.8618 -1.8952"], "supercell, in primitive vectors": [[-2, 2, 0], [-2, -2, 0], [-2, 0, 2]]}, "the jump's two sites, Å": [[-4.6011, -2.5855, -2.626], [-7.3927, -2.5855, -0.442]], "the atom and its nearest at the start, from its first site": ["Si -0.041 0.001 0.065", "Pd -0.987 1.775 1.439", "Pd -0.989 -1.772 1.439", "Pd 1.806 0.002 -1.596", "Pd -0.963 0.001 -2.328", "Pd 1.81 1.722 0.736", "Pd 1.81 -1.724 0.737", "Si -1.977 1.703 -0.836", "Si -1.977 -1.702 -0.837", "Si 0.005 -3.444 0.001", "Si 0.006 3.445 0.001", "Si 0.807 1.7 3.065", "Si 0.806 -1.698 3.065", "Si 2.807 0 2.185", "Si 0.821 -1.719 -3.06", "Si 0.823 1.722 -3.059", "Pd -0.958 -0.001 3.817", "Pd -3.751 0.001 -1.613", "Si 3.617 1.722 -0.882", "Si 3.618 -1.723 -0.881"], "the atom and its nearest at the top, from its first site": ["Si -1.456 0.002 0.462", "Pd -1.004 -1.993 1.511", "Pd -1.002 1.999 1.508", "Si -1.968 1.893 -0.926", "Si -1.968 -1.894 -0.923", "Pd -1.002 -0.001 -2.244", "Pd -3.791 1.73 0.708", "Pd -3.795 -1.735 0.708", "Pd -3.764 0.002 -1.606", "Pd -0.969 -0.001 3.749", "Pd 1.806 1.797 0.75", "Pd 1.806 -1.796 0.751", "Si 0.041 -3.477 -0.039", "Si 0.042 3.482 -0.041", "Si 0.812 1.734 3.049", "Si 0.812 -1.733 3.05", "Pd 1.833 0.002 -1.614", "Si -2.847 3.442 2.221", "Si -2.848 -3.443 2.222", "Si -5.549 0.001 0.033"]}, "run_times": ["r²SCAN relaxation of the perfect crystal (8 atoms): 34 s on 8 vCPUs (AMD EPYC).", "r²SCAN relaxations and nudged elastic band in the DFT code (127 atoms): 4,188 s on 16 vCPUs (AMD EPYC).", "r²SCAN single points along a jump, with their models in local orbitals, in the DFT code (127 atoms): 3,955 s on 32 vCPUs (AMD EPYC).", "PBEsol stresses of the perfect crystal, for its volume, in the DFT code (8 atoms): 67 s on 8 vCPUs (Intel Xeon).", "PBEsol single points along a jump, with their models in local orbitals, in the DFT code (127 atoms): 4,862 s on 32 vCPUs (AMD EPYC).", "RPBE stresses of the perfect crystal, for its volume, in the DFT code (8 atoms): 67 s on 8 vCPUs (Intel Xeon).", "RPBE single points along a jump, with their models in local orbitals, in the DFT code (127 atoms): 7,825 s on 32 vCPUs (Intel Xeon).", "LAK stresses of the perfect crystal, for its volume, in the DFT code (8 atoms): 85 s on 8 vCPUs (AMD EPYC).", "LAK single points along a jump, with their models in local orbitals, in the DFT code (127 atoms): 6,529 s on 32 vCPUs (AMD EPYC).", "r²SCAN residual resistivity in the DFT code (127 atoms): 552 s on 16 vCPUs (AMD EPYC 9755)."]}